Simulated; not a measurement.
{"formula": "Cs2Hg3I8", "space_group": "Cm", "property": "the gap in a hybrid whose share of exact exchange follows the crystal's screening", "method": {"name": "a dielectric-dependent hybrid, starting from the crystal as relaxed in r²SCAN+rVV10", "program": "dft", "run_in": "DD-r²SCANH with spin–orbit coupling", "in_general": "DD-r²SCANH is r²SCAN with a share 1/ε∞ of exact exchange at every range. Elements beyond Ni bring spin–orbit coupling, except beside some lanthanides. Zero-point motion, narrowing wide gaps by up to 1 eV, is omitted. Allowing for both, over 39 solids (Riemelmoser et al., 2026, Nat. Commun. 17, 8323) its mean error was 0.1 eV for gaps under 4.5 eV and 0.4 above. HSE06 rivals it only below 2 eV. The DFT code gives the permittivity and the levels, and our own scripts find the band edges among them.", "caveats": ["This hybrid has no fitted number, but its authors chose r²SCAN as its base by agreement with measured band gaps, and this crystal may have been among those compared."]}, "structure": {"cell": {"a": 7.37, "b": 21.858, "c": 7.665, "beta": 110.16}, "sites": [["Cs", "4b", 0, 0.1309, 0], ["Hg", "2a", 0.2257, 0, 0.5516], ["Hg", "4b", 0.3784, 0.1942, 0.6405], ["I", "2a", 0.3204, 0, 0.9272], ["I", "2a", 0.8759, 0, 0.2753], ["I", "4b", 0.0101, 0.3067, 1.0202], ["I", "4b", 0.4606, 0.3086, 0.4961], ["I", "4b", 0.4777, 0.0943, 0.4646]], "relaxed_in": "r²SCAN+rVV10", "starting_structure": "a calculated one from the Materials Project"}, "values": {"band_gap_by_DD-r²SCANH_in_eV": 3.11, "excess_of_the_least_direct_gap_over_the_band_gap_by_DD-r²SCANH_in_eV": 0, "electronic_permittivity_by_r²SCAN": 4.24}, "notes_on_the_results": {"notes": ["The DFT code calculated the crystal as relaxed in r²SCAN+rVV10, with no atom moved, in the dielectric-dependent hybrid DD-r²SCANH, which here is r²SCAN with 23.6% exact exchange at every range.", "That share is the inverse of the electronic permittivity, which by perturbation theory in r²SCAN is 4.24, the mean of the principal values 4.13, 4.17 and 4.42.", "Band gap in DD-r²SCANH, with spin–orbit coupling: 3.11 eV, direct, at Γ. Without the coupling the band gap is 3.41 eV. The change that the coupling makes was found on a coarser k-mesh."]}, "run_times": {"this_calculation": ["r²SCAN DFPT permittivity and Born charges with their ground state (13 atoms, 40 k-points, further k-points of its own for the field's response): 1.7 min on 16 vCPUs (Intel Xeon).", "r²SCAN-based global hybrid single point with band energies (13 atoms, 20 k-points, bands at 4 k-points): 4.1 min on 32 vCPUs (AMD EPYC).", "r²SCAN-based global hybrid single point with band energies (13 atoms, 10 k-points, bands at 5 k-points): 3.4 min on 16 vCPUs (AMD EPYC).", "r²SCAN+SOC single point with band energies (13 atoms, 12 k-points, with a search for the band edges over many further k-points): 57 s on 16 vCPUs (Intel Xeon).", "r²SCAN-based global hybrid+SOC single point with band energies (13 atoms, 10 k-points, bands at 1 k-point): 22 min on 32 vCPUs (Intel Xeon).", "Together these used 16 vCPU-hours."]}}